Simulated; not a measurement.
{"formula": "ThTi2O6", "space_group": "C2/c", "property": "refractive index and optical absorption", "method": {"name": "r²SCAN by independent particles, moved to HSE06's gap, without excitons, local fields, phonons or spin–orbit coupling", "program": "dft", "known_error": "In our tests on 54 crystals with direct gaps over 1.2 eV, it missed the refractive index measured below the gap by 3% on average, while Abbe numbers were about a quarter too high, and absorption near the edge was often only half the measured."}, "notes": ["The onsets share the error of HSE06's gap. In our tests on 35 oxides of early transition metals to which it gave over 4 eV, HSE06's gap was always wider than the measured one, mostly an edge of absorption, by 1.0 eV on average.", "Coordinates of k are in the reciprocal axes of the conventional cell.", "The remaining notes are on the crystal's structure and ground state.", "In a wide-gap oxide of Ti, V, Nb, Ta, Mo or W, the gap in r²SCAN is typically 0 to 15% below the measured edge of absorption, by our tests."], "caution": "Some of these results are doubtful; see the notes after them.", "structure": {"cell": {"a": 10.824, "b": 8.594, "c": 5.199, "beta": 115.1}, "sites": [["Th", "4e", 0, 0.1904, 0.25], ["Ti", "8f", 0.2308, 0.4182, 0.9409], ["O", "8f", 0.1369, 0.0413, 0.6524], ["O", "8f", 0.1406, 0.2577, 0.0317], ["O", "8f", 0.1395, 0.411, 0.5326]], "relaxed_in": "r²SCAN", "starting_structure": "a measured one from the Crystallography Open Database"}, "values": {"refractive_index_at_long_wavelengths": 2.19, "electronic_permittivity": 4.78, "refractive_index_at_589_nm": 2.25, "refractive_index_at_589_nm_by_polarisation": {"at 39° from a": 2.17, "along b": 2.27, "at 14° from c": 2.3}, "birefringence_at_long_wavelengths": 0.127, "birefringence_at_589_nm": 0.14, "abbe_number": 28, "onset_of_direct_absorption_at_1_per_μm_eV": 5.06, "onset_above_band_gap_eV": 0.15, "onset_of_direct_absorption_at_10_per_μm_eV": 5.18, "direct_absorption_at_589_nm_per_μm": 0, "efficiency_of_an_ideal_solar_cell_0.5_μm_thick_by_direct_absorption_percent": 0.0}, "ground_state": {"method": "r²SCAN", "program": "dft", "energy_above_hull_meV_per_atom": 2, "magnetic_order": "none"}, "notes_on_the_results": {"notes": ["Every transition is moved up by 1.27 eV, which makes the least direct gap 5.06 eV, as in HSE06. The band gap in HSE06 is 4.91 eV, and without phonons nothing is absorbed between the two.", "The transition across r²SCAN's least direct gap, at a point near k = (0.36, 0.32, 0.03), is weak: its Kane energy 2|p|²/m is 0.08 eV, as a mean over polarisations. The first transition at that point whose mean Kane energy is 1 eV or more lies 1.06 eV higher.", "The polarisations' onsets lie close together: their spread, from where one reaches 1 per μm to where all do, is 0.04 eV.", "Up to 12 eV, the mean ε₂, smoothed, has peaks of 6.9 at 6.1 eV and 7.6 at 9.1 eV.", "Spin–orbit coupling, which is left out, narrows the least direct gap by 0.06 eV, and may move the onsets by as much."]}, "run_times": {"this_property": ["HSE06 single point with band energies (18 atoms, 30 k-points, bands at 9 k-points): 30 s on 16 vCPUs (AMD EPYC).", "r²SCAN single point with independent-particle optics, 2 runs (18 atoms, 90 k-points): 43 s (1 k-point for the optics, 74 empty bands) and 16 min (94 empty bands) on 4 vCPUs (AMD EPYC).", "Together these used 76 vCPU-minutes."]}}